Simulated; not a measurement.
{"title": "H* → H(g), at a surface Si atom on H-covered 4H-SiC(11-20)", "sort": "desorption of a radical", "process": "epitaxy on 4H-SiC from the vapour, or its doping, pretreatment or contamination", "equation": "H* → H(g)", "surface": "H-covered 4H-SiC(11-20): the unreconstructed a-plane. Each dangling bond bears H. The site is two bonded surface atoms (Si and C), which each bear H. The step takes place at the first of those two atoms. In the equation, * marks a group on the surface.", "series": [{"series": "desorption of a radical, as the face changes (reaction: H* → H(g); crystal: 4H-SiC; cover of the other sites: H; other atom's group: H)", "what_changes": "the face", "here": "(11-20), at a surface Si atom"}, {"series": "desorption of a radical, as the reaction changes (crystal: 4H-SiC; face: (11-20); cover of the other sites: H; other atom's group: H; at a surface Si atom)", "what_changes": "the reaction", "here": "H* → H(g)"}], "method": {"slab": "The slab has 5 atomic layers, and was built at the bulk's r²SCAN+rVV10 lattice constants. Its lowest layer is held, as is the underside's ending of H. The top's reconstruction and cover were chosen, and weren't tested against others. For this record DFT relaxed all but the 32 held atoms of the slab's 112 (Si₄₀C₄₀H₃₂), in a periodic cell of 10.65 by 10.07 Å at 90° (1.07 nm²) that is 22.5 Å high.", "dft": "Plane-wave PAW DFT in our DFT code, with a cutoff of 510 eV (around which the plane waves fade out), a 2×2 mesh of k-points shifted from Γ by 0.5 and 0.5 of a step, Gaussian smearing of 0.02 eV and a dipole correction. Each gas is one molecule in a box, at the same cutoff. Structures were converged on r²SCAN+rVV10's own forces, to 0.03 eV/Å unless a doubt says otherwise, by our optimiser, in which a learned potential only chooses the next point. Each energy is then a single point with a search for lower electronic states, magnetic ones included. The values in HSE06-D3(BJ), rev-vdW-DF2, RPBE and ωB97M-V are such single points on r²SCAN+rVV10's structures, and not those methods' own minima or saddles. RPBE has no dispersion term, so can put a state that dispersion binds, as it does a large adsorbed molecule, far too high.", "search": "Where a state's sites or forms were searched, that was done with the potential PET-MAD (PET-MAD-S 1.6, learned from r²SCAN without spin), with D3(BJ) added. DFT relaxed the lowest few, and its lowest is given, passing over any that were seen to have split or swapped atoms. A lower form may exist."}, "known_errors": ["Too few measurements were found to check this sort of step. Against the measured barrier to methyl's desorption from GaAs(001), whose face and coverage needn't be ours, r²SCAN+rVV10 was 0.37 eV too low (19% of its size). On the same structures the error was 0.26 eV (13%) in HSE06-D3(BJ), 0.36 eV (18%) in rev-vdW-DF2, 0.74 eV (38%) in RPBE.", "On our structures, mostly of non-metals, VASP's single points repeated 133 of r²SCAN+rVV10's barriers to 0.008 eV on average (1% of their mean size), and 159 reaction energies to 0.012 eV (1%). A finer k-mesh moved such values by under 0.01 eV on average (under 1%), and by 0.17 eV at most.", "Energies are electronic ones, extrapolated to no smearing, with no zero-point, thermal or entropy terms and no spin–orbit coupling. They hold for this slab and coverage, and the slab's size wasn't varied for this case."], "values": [{"quantity": "desorption energy", "definition": "The energy that it takes to break the Si–H bond and carry the radical to the gas, with the surface relaxed before and after. No path between the two was calculated.", "eV": {"r²SCAN+rVV10": 3.91, "HSE06-D3(BJ)": 3.94, "rev-vdW-DF2": 3.98, "RPBE": 3.7, "ωB97M-V": 4.17}, "agreement": "The slab's 4 methods with dispersion agree on the sign, and span 0.26 eV, or 7% of r²SCAN+rVV10's value. RPBE, without dispersion, has the same sign as r²SCAN+rVV10."}], "states": {"about": "All of these are r²SCAN+rVV10's, unless a key names another method. An atom's number is its place in the cell, and a bonded neighbour is any atom within about 1.3 times the sum of the covalent radii, which at a saddle can be a mere contact. Atoms' moments are Hirshfeld's. A slab's gap and edges are those of the whole thin slab at its k-points, surface states and underside included, so they aren't the material's own. Those points omit Γ, so they can overstate even the slab's gap, and serve only to compare states. The dipole is the whole cell's, and is positive where its positive end is on top.", "each": [{"state": "the surface before", "formula": "Si₄₀C₄₀H₃₂", "forms_relaxed_by_dft": 2, "bonded_neighbours_Å": {"Si9": "H111 1.49, C8 1.87, C11 1.87, C23 1.88", "H111": "Si9 1.49"}, "bader_charges_e": {"Si9": 2.88, "H111": -0.71}, "gap_eV": {"r²SCAN+rVV10": 3.95, "HSE06-D3(BJ)": 4.53}, "band_edges_from_the_vacuum_eV": {"r²SCAN+rVV10": {"highest_filled": -5.6, "lowest_empty": -1.65}, "HSE06-D3(BJ)": {"highest_filled": -5.99, "lowest_empty": -1.46}}, "dipole_e_Å": 0.0, "positions_Å": "C8 6.19 4.39 13.31; Si9 4.44 5.05 13.34; C11 4.46 6.92 13.32; C23 3.55 4.41 11.82; H111 3.76 4.59 14.58"}, {"state": "the surface after", "formula": "Si₄₀C₄₀H₃₁", "forms_relaxed_by_dft": 2, "bonded_neighbours_Å": {"Si9": "C8 1.87, C11 1.88, C23 1.88"}, "bader_charges_e": {"Si9": 2.15}, "moments_muB": {"cell": 1.0, "Si9": 0.6}, "gap_eV": {"r²SCAN+rVV10": 1.9, "HSE06-D3(BJ)": 2.34}, "band_edges_from_the_vacuum_eV": {"r²SCAN+rVV10": {"highest_filled": -4.56, "lowest_empty": -2.66}, "HSE06-D3(BJ)": {"highest_filled": -4.84, "lowest_empty": -2.5}}, "dipole_e_Å": -0.01, "positions_Å": "C8 6.19 4.38 13.32; Si9 4.44 5.05 13.33; C11 4.45 6.93 13.32; C23 3.55 4.40 11.81"}, {"state": "H in the gas", "formula": "H", "bonded_neighbours_Å": {"H1": "none"}, "bader_charges_e": {"H1": 0.0}, "moments_muB": {"molecule": 1.0, "H1": 1.0}}]}, "run_times": ["relaxations with the learned potential PET-MAD and D3(BJ), 2 runs (111 to 112 atoms): 22 to 26 s each on 8 vCPUs (AMD EPYC, Intel Xeon).", "r²SCAN+rVV10 relaxation in our DFT code, with the learned potential PET-MAD choosing the steps, 4 runs (111 to 112 atoms): 37 to 171 s each on 16 vCPUs (AMD EPYC, AMD EPYC 9755).", "r²SCAN+rVV10 single point in our DFT code, with a search for lower electronic states, 4 runs (111 to 112 atoms): 60 to 97 s each on 16 vCPUs (AMD EPYC, Intel Xeon, Intel Xeon 6975P-C).", "rev-vdW-DF2 single point in our DFT code, with a search for lower electronic states, 2 runs (111 to 112 atoms): 41 to 48 s each on 16 vCPUs (AMD EPYC).", "RPBE single point in our DFT code, with a search for lower electronic states, 2 runs (111 to 112 atoms): 38 to 42 s each on 16 vCPUs (AMD EPYC, Intel Xeon).", "HSE06-D3(BJ) single point in our DFT code, with a search for lower electronic states, 2 runs (111 to 112 atoms): 213 to 478 s each on 16 vCPUs (AMD EPYC, Intel Xeon).", "ωB97M-V single point in our DFT code, with a search for lower electronic states, 2 runs (111 to 112 atoms): 819 to 1,329 s each on 16 vCPUs (AMD EPYC, Intel Xeon).", "r²SCAN+rVV10 relaxation of a molecule in our DFT code, with the learned potential PET-MAD choosing the steps (1 atoms): 35 s on 8 vCPUs (AMD EPYC).", "r²SCAN+rVV10 single point of a molecule in our DFT code, with a search for lower electronic states (1 atoms): 34 s on 8 vCPUs (AMD EPYC).", "rev-vdW-DF2 single point of a molecule in our DFT code, with a search for lower electronic states (1 atoms): 10 s on 8 vCPUs (AMD EPYC).", "RPBE single point of a molecule in our DFT code, with a search for lower electronic states (1 atoms): 7 s on 8 vCPUs (AMD EPYC).", "HSE06-D3(BJ) single point of a molecule in our DFT code, with a search for lower electronic states (1 atoms): 8 s on 8 vCPUs (AMD EPYC).", "ωB97M-V single point of a molecule in our DFT code, with a search for lower electronic states (1 atoms): 18 s on 8 vCPUs (AMD EPYC)."]}